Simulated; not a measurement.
{"formula": "V5Ga3", "space_group": "I4/mcm", "property": "electric field gradients and quadrupole couplings", "method": {"name": "r²SCAN", "program": "dft", "known_error": "In our tests on 74 crystals, none a known magnet or with a U, 83 quadrupole couplings lay typically 10% from the measured ones, but small ones can be far off, and in four salts with nearly degenerate d orbitals Fe's Mössbauer splittings were mostly 1.6 to 3 times too large."}, "notes": ["The gradients are for atoms at rest. Vzz is the tensor's principal value of largest size. A coupling is the size of eQVzz/h, for the isotope's tabulated quadrupole moment Q (Stone, IAEA, INDC(NDS)-0833, 2021). A site's number counts its element's sites in the structure's order.", "The gradients are those of the magnetic state, whose order, uneven filling of the orbitals or slight distortion can give a site a gradient or an asymmetry that the structure's symmetry forbids. Where it makes a site's atoms differ, the largest is given. An NQR line leaves out the hyperfine field of that order, which would split it.", "The remaining notes are on the crystal's structure and ground state.", "r²SCAN can give a metal moments that are too large, or that the real one lacks, and can choose the wrong order."], "caution": "Some of these results are doubtful; see the notes after them.", "values": {"sites": {"V1": {"Vzz_1e21_V_per_m2": 0.21, "asymmetry": 0.0, "isotope": "51V", "quadrupole_coupling_size_MHz": 0.261, "highest_NQR_line_MHz": 0.056}, "V2": {"Vzz_1e21_V_per_m2": 1.84, "asymmetry": 0.72, "isotope": "51V", "quadrupole_coupling_size_MHz": 2.32, "highest_NQR_line_MHz": 0.469}, "Ga1": {"Vzz_1e21_V_per_m2": 1.09, "asymmetry": 0.2, "Vzz_axis": "along c (towards a neighbouring Ga)", "isotope": "69Ga", "quadrupole_coupling_size_MHz": 4.5, "highest_NQR_line_MHz": 2.26}, "Ga2": {"Vzz_1e21_V_per_m2": 3.12, "asymmetry": 0.06, "Vzz_axis": "along c", "isotope": "69Ga", "quadrupole_coupling_size_MHz": 12.9, "highest_NQR_line_MHz": 6.45}}}, "structure": {"cell": {"a": 9.737, "c": 4.762}, "sites": [["V", "4b", 0, 0.5, 0.25], ["V", "16k", 0.0747, 0.2272, 0], ["Ga", "4a", 0, 0, 0.25], ["Ga", "8h", 0.1669, 0.6669, 0]], "relaxed_in": "r²SCAN", "starting_structure": "a calculated one from the Alexandria database"}, "ground_state": {"method": "r²SCAN", "program": "dft", "energy_above_hull_meV_per_atom": 9, "magnetic_order": "antiferromagnetic"}, "notes_on_the_results": {"notes": ["By Löwdin's projections, Ga1's p orbital along the axis of Vzz holds 0.81 electrons, and the two across it 0.96 each on average; Ga2's p orbital along the axis of Vzz holds 0.91 electrons, and the two across it 0.93 each on average. These counts move charge from anions to cations, so they compare only between sites with like neighbours, and to about 0.03 electron. In our tests an imbalance of under 0.2 electron followed the gradient poorly.", "At V1 and V2, a coarser mesh of k-points may change the gradient by up to a quarter, or by 0.04 × 10²¹ V/m² where it is small.", "The remaining notes are on the crystal's structure and ground state.", "The crystal's relaxation began in space group C2/m with 16 atoms in the primitive cell, and ended within 0.03 Å of the higher symmetry of space group I4/mcm."]}, "run_times": {"this_property": ["r²SCAN single point with electric field gradients, 2 runs (16 atoms, spin-polarised): 4.3 min (375 k-points) and 12 min (900 k-points) on 16 vCPUs (AMD EPYC).", "r²SCAN single point (16 atoms, 375 k-points, spin-polarised): 5.3 min on 16 vCPUs (AMD EPYC).", "Together these used 5.8 vCPU-hours."]}}